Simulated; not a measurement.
{"formula": "Rb4(O2)3", "space_group": "P1", "property": "orbital make-up of the electronic states", "method": {"name": "r²SCAN, with Löwdin's projections of the states", "program": "our DFT code", "known_error": "In our tests on 61 crystals, our DFT code and VASP agreed within 0.05 eV on a centre and 1 point on a share nine times in ten, but another choice of orbitals often changes a share by 10 to 60% of itself, and typically moves a centre by 0.1 eV, or by 0.3 for an early metal's d and 0.7 for a metal's p."}, "notes": ["Our DFT code projects the states on free atoms' orbitals, made orthogonal by Löwdin's method, and our own script averages over energy, so counts and shares are approximate.", "A shell's centre is the mean energy of the middle 80% of its filled states, over all its element's atoms, and its marks are the means around their 10% and 90% points. Its count includes its share of the bonds, so a formally empty shell has one too.", "What a shell has below the lowest energy that is counted, as in the 2s bands of N, O and F, is left out, so its count can be short.", "Energies are from the Fermi level, and states are counted down to −12 eV, or −17 for Rb 4p. A shell may have gaps between its marks, so its centre is a mean and needn't be a level. Weight in a distant band can pull a mark far out, and the centre too.", "Densities of states are of both spins, and are converged to about 5%, except beside narrow peaks and in dips. Those at the Fermi level are averaged over about 0.1 eV, so beside a steep edge they take in its tail.", "The empty d shell of Rb isn't projected on, though those of Ca, Sr and Ba are. So the other atoms' figures take in part of that weight, and can read up to about a fifth higher than they would beside one of those three.", "The rest of the states lies in shells that aren't named, such as most elements' outer s, or in no orbital, as between the atoms. Most metals' empty p shells aren't projected on, so their neighbours' counts and shares take in part of that weight.", "These states are calculated without spin–orbit coupling, which would split Rb 4p.", "The remaining notes are on the crystal's structure and ground state.", "r²SCAN can give a metal moments that are too large, or that the real one lacks, and can choose the wrong order."], "caution": "The crystal's structure or ground state is in some doubt; see the notes after the results.", "structure": {"cell": {"a": 7.86, "b": 7.918, "c": 7.929, "alpha": 108.76, "beta": 107.68, "gamma": 109.5}, "sites": [["Rb", "1a", 0, 0, 0], ["Rb", "1a", 0.0148, 0.5128, 0.009], ["Rb", "1a", 0.1264, 0.4082, 0.5231], ["Rb", "1a", 0.4009, 0.2871, 0.8976], ["Rb", "1a", 0.5059, 0.8895, 0.6077], ["Rb", "1a", 0.5258, 0.9097, 0.1191], ["Rb", "1a", 0.6036, 0.3811, 0.4903], ["Rb", "1a", 0.9006, 0.7829, 0.3974], ["O", "1a", 0.0117, 0.6827, 0.7215], ["O", "1a", 0.1992, 0.8291, 0.7649], ["O", "1a", 0.2536, 0.9517, 0.3081], ["O", "1a", 0.2696, 0.0887, 0.481], ["O", "1a", 0.2954, 0.424, 0.2389], ["O", "1a", 0.4493, 0.5872, 0.2526], ["O", "1a", 0.5613, 0.6378, 0.8079], ["O", "1a", 0.7005, 0.6615, 0.9816], ["O", "1a", 0.7255, 0.1863, 0.003], ["O", "1a", 0.7743, 0.3269, 0.1916], ["O", "1a", 0.8079, 0.1296, 0.5393], ["O", "1a", 0.957, 0.1488, 0.7009]], "relaxed_in": "r²SCAN", "starting_structure": "a measured one from the Crystallography Open Database"}, "values": {"filled_shells": {"Rb 4p": {"electrons_per_atom": 6.0, "centre_eV": -11.11, "lower_mark_eV": -11.5, "upper_mark_eV": -10.8}, "O 2p": {"electrons_per_atom": 4.4, "centre_eV": -4.05, "lower_mark_eV": -6.5, "upper_mark_eV": -0.5}}, "states_at_the_fermi_level_per_eV_per_atom": 0.63, "mean_states_per_eV_per_atom_in_ranges_from_the_fermi_level": {"−1.5 to 0 eV": 0.56, "−0.3 to 0 eV": 0.34, "0 to 0.3 eV": 0.66, "0 to 1.5 eV": 0.13}, "shares_at_the_fermi_level_percent": {"O 2p": 95, "the rest": 5}, "states_at_the_fermi_level_per_eV_per_atom_of_its_element": {"O 2p": 1.0}}, "ground_state": {"method": "r²SCAN", "program": "our DFT code", "energy_above_hull_meV_per_atom": 0, "magnetic_order": "ferromagnetic", "kind_of_order_is_decided_in_this_method": false}, "notes_on_the_results": {"notes": ["Within 1.5 eV of the Fermi level the density of states, per eV and atom and averaged over about 0.1 eV, is highest (1.19) at −0.75 eV. It stays above half of that from −0.93 to −0.38 eV. Within 1.5 eV of the Fermi level it is lowest (0.000) at the upper end of that range.", "The remaining notes are on the crystal's structure and ground state.", "The crystal's relaxation began in space group I-43d with 20 atoms in the primitive cell, and didn't keep that symmetry.", "The magnetic order is undecided, since the lowest states are too close to rank with confidence.", "The crystal's O₂ or O₃ groups have unpaired electrons, which r²SCAN spreads into a band. The superoxides of K, Rb and Cs are really insulators (Kováčik et al., 2012, arXiv:1206.1423), and this crystal may well be one too."]}, "run_times": {"this_property": ["Our DFT code, r²SCAN single point with density of states (40 atoms, 75 k-points, 405-point k-mesh for the density of states, spin-polarised): 26 min on 16 vCPUs (AMD EPYC)."]}}